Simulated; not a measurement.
{"formula": "LaMn4P12", "space_group": "Im-3", "property": "relaxed structure and formation energy", "method": {"name": "r²SCAN", "program": "dft", "known_error": "On magnetic metals in our tests, it missed measured formation enthalpies by 0.08 eV per atom and volumes by 2% on average. Its competing phases and elements may have used any of our builds. Put on one zero, their energies agreed within 0.13 meV per atom in nine of ten, but about one magnetic run in fifty ended in another state."}, "notes": ["A learned potential took the relaxation's first steps, and DFT finished it. No distortion of lower symmetry was looked for, except any that an order of spins or orbitals brings, so the crystal may be unstable against one.", "The hull is built from a list of measured and predicted phases of these elements, in the same method. Most of those were relaxed by a learned potential and then loosely by DFT, which in a few left the potential's cell as it was.", "In our tests the cohesive energies of 22 transition metals missed by 0.4 eV per atom on average, and a compound carries its elements' errors in proportion.", "The states at the Fermi level are averaged over about 0.1 eV.", "Our list of phases has no other structure of this formula, so none was compared.", "r²SCAN can give a metal moments that are too large, or that the real one lacks, and can choose the wrong order."], "values": {"formation_energy_eV_per_atom": -0.499, "energy_above_hull_meV_per_atom": 63, "cohesive_energy_eV_per_atom": 3.88, "band_gap_eV": 0.0, "states_at_fermi_level_per_eV_per_atom": 0.28, "unenhanced_sommerfeld_coefficient_mJ_per_K2_per_mol_of_atoms": 0.66, "density_g_per_cm3": 4.78, "volume_Å3_per_atom": 14.91, "magnetic_order": "ferromagnetic", "kind_of_order_is_decided_in_this_method": true, "net_moment_μB_per_formula_unit": 4.99, "dimensions_of_bonding": 3, "is_polar": false, "nearest_neighbours_Å": {"Mn–P": 2.31, "La–P": 3.06}, "neighbours": {"La": "12 P at 3.06 Å and 8 Mn at 3.45 Å [distorted LaP₁₂ icosahedron]", "Mn": "6 P at 2.31 Å and 2 La at 3.45 Å [MnP₆ octahedron, angles 82 to 98°]", "P": "2 Mn at 2.31 Å, 2 P at 2.32 and 2.33 Å and 1 La at 3.06 Å"}, "shortest_distances_of_other_pairs_Å": {"Mn–Mn": 3.99}, "lowest_mixture_of_other_formulas": [{"formula": "MnP4", "space_group": "P-1", "share_of_atoms": 0.686, "formation_energy_eV_per_atom": -0.347, "structure_is_from": "the Materials Project"}, {"formula": "MnP", "space_group": "Pnma", "share_of_atoms": 0.196, "formation_energy_eV_per_atom": -0.558, "structure_is_from": "the Materials Project"}, {"formula": "LaP", "space_group": "Fm-3m", "share_of_atoms": 0.118, "formation_energy_eV_per_atom": -1.823, "structure_is_from": "the Materials Project"}], "energy_above_that_mixture_meV_per_atom": 63}, "structure": {"cell": {"a": 7.973}, "sites": [["La", "2a", 0, 0, 0], ["Mn", "8c", 0.25, 0.25, 0.25], ["P", "24g", 0, 0.146, 0.3547]], "relaxed_in": "r²SCAN", "before_relaxation": {"source": "a calculated one from the Alexandria database", "space_group": "Im-3", "cell": {"a": 7.963}, "sites": [["La", "2a", 0, 0, 0], ["Mn", "8c", 0.25, 0.25, 0.25], ["P", "24g", 0, 0.148, 0.354]]}}, "notes_on_the_results": {"notes": ["Through its 12 P, La shares faces with 8 Mn. Through its 6 P, Mn shares faces with 2 La, and corners with 6 Mn (Mn–P–Mn 119°).", "The formation energy is relative to double hcp La, antiferromagnetic δ-Mn (lower in r²SCAN than its usual form) and black P (measured enthalpies usually start from red P or else from white P, which lies higher).", "The relaxed crystal is itself among the listed phases, one built by analogy with a form of LaFe₄P₁₂."]}, "run_times": {"relaxation_and_ground_state": ["The learned potential PET-OMat, first guess at the structure, which DFT may not use (17 atoms): 8 s on 4 vCPUs (AMD EPYC).", "r²SCAN single point, 3 runs (17 atoms): from 9 s (32 k-points, spin-polarised) to 15 s (6×6×6 k-mesh, spin-polarised, light settings) on 4 vCPUs (AMD EPYC), summing to 33 s.", "r²SCAN single point, 15 runs (spin-polarised): from 8 s (17 atoms, 256 k-points, light settings) to 3.1 min (34 atoms, 196 k-points) on 16 vCPUs (AMD EPYC), summing to 8.6 min.", "r²SCAN relaxation, 5 runs (spin-polarised): from 12 s (17 atoms, 6×6×6 k-mesh, 5 steps) to 3.5 min (34 atoms, 96 k-points, 17 steps) on 16 vCPUs (AMD EPYC), summing to 5.5 min.", "r²SCAN single point with band energies, 3 runs (17 atoms, 7×7×7 k-mesh, spin-polarised): from 8 s (bands at 5 k-points) to 20 s (bands at 57 k-points) on 16 vCPUs (AMD EPYC), summing to 47 s.", "Together these used 4.0 vCPU-hours."]}}